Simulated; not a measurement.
{"material": "amorphous Al₆₃Si₃₇ oxide", "family": "silicate glasses and oxynitrides", "design": {"base": "Al", "second": "Si", "second_percent": 37, "third": null, "third_percent": 0, "fourth": null, "fourth_percent": 0, "nitrogen": 0}, "nominal_atomic_percent": {"Al": 23.46, "O": 62.76, "Si": 13.78}, "method": "The learned potential PET-MAD-S 1.6 cooled 6 melts of about 102 atoms (starting temperature 3500 to 4200 K) at 77 to 91 K/ps, with its pressure corrected to DFT's, to 45% of their starting temperature, and then to 300 K in a few ps. r²SCAN+rVV10 then relaxed each glass's atoms and volume at 0 K. Springs kept the hot anions from pairing. So fast a quench leaves more disorder than a real glass has, and the composition may really crystallise or unmix. VASP then calculated the cells in r²SCAN+rVV10 at one k-point, without spin. A cell counts as relaxed if no force is over 0.15 eV/Å. A learned potential proposes how the ions follow a strain or a field, and directions in which it slides are pinned. That can leave one cell's modulus a fifth too high. The moduli are Voigt's averages, an upper bound. Neighbours are counted within 1.32 times the cation's usual distance to its three nearest anions, and their means are over the cations. The mean bond length averages each kind of bond's median. The formation energy is from the elements' crystals and molecules, whose runs had their own cutoff and k-meshes, with no correction. The electrons' responses are plain r²SCAN's. The spectrum is of independent electrons on a finer mesh, with the empty bands raised by HSE06's shift. Tauc's line is fitted where α is 30,000 to 200,000 per cm, and no gap is given where it ends well below the cells' lowest transitions. The index is at 633 nm, from ε∞ in a finite field, with that spectrum's dispersion.", "check_against_measurements": {"summary": "Against measurements on dense films and bulk glasses of oxides and oxynitrides, this method's mean error, and its root-mean-square error in a change, were: density 1% low and 5% (45 cases); Young's modulus 18% low and 21% (29 cases); index 1% high and 3% (34 cases); dielectric constant κ 3% low and 37% (76 cases); Tauc gap 13% low and 23% (31 cases, and 1 with no value). Over amorphous materials of all sorts, they were 1% high and 2% for 50 bond lengths, and 1% high and 13% for 53 coordination numbers. No formation energy or thermal conductivity was compared.", "properties": {"density": {"bar": "met", "least_change_taken_as_resolved": "12%"}, "Young's modulus": {"bar": "missed, with an error in a change of 21% (23% among films), against a bar of 11% and 64% for predicting no change", "least_change_taken_as_resolved": "26%"}, "refractive index": {"bar": "missed, with an error in a change of 4.1% among films, against a bar of 3.5% and 19% for predicting no change", "least_change_taken_as_resolved": "7%"}, "dielectric constant κ": {"bar": "missed, with an error in a change of 37% (45% among films), against a bar of 15% and 90% for predicting no change", "least_change_taken_as_resolved": "57%"}, "Tauc gap": {"bar": "missed, with an error in a change of 23%, against a bar of 9% and 39% for predicting no change", "least_change_taken_as_resolved": "26%"}, "mean bond length": {"bar": "missed, with an error in a change of 2.7% among films, against a bar of 2% and 22% for predicting no change", "least_change_taken_as_resolved": "4%"}, "mean coordination number": {"bar": "missed, with an error in a change of 13% (15% among films), against a bar of 10% and 69% for predicting no change", "least_change_taken_as_resolved": "17%"}}}, "density_g_per_cm3": {"mean": 2.808, "standard_error": 0.052, "cells": 6}, "youngs_modulus_gpa": {"mean": 107.37, "standard_error": 8.196, "cells": 6}, "refractive_index": {"mean": 1.607, "standard_error": 0.008, "cells": 4}, "static_dielectric_constant": {"mean": 6.733, "standard_error": 0.102, "cells": 4}, "tauc_gap_ev": {"mean": 6.09, "standard_error": 0.061, "cells": 4}, "mean_coordination": {"mean": 4.281, "standard_error": 0.049, "cells": 6}, "mean_bond_length_angstrom": {"mean": 1.74, "standard_error": 0.005, "cells": 6}, "formation_energy_ev_per_atom": {"mean": -3.089, "standard_error": 0.007, "cells": 6}, "reuss_lower_bound_on_youngs_modulus_gpa": 83.302, "neighbours": {"Al": {"O": {"number": 4.431, "median_distance_angstrom": 1.802}}, "O": {"Al": {"number": 1.661, "median_distance_angstrom": 1.802}, "Si": {"number": 0.88, "median_distance_angstrom": 1.623}}, "Si": {"O": {"number": 4.024, "median_distance_angstrom": 1.623}}}, "spectrum": {"note": "Near and below the gap it includes the defect states that so fast a quench leaves.", "photon_energy_ev": [5.1, 5.6, 6.1, 6.6, 7.1, 7.6, 8.1, 8.6, 9.1], "epsilon_2": [0.0, 0.003, 0.016, 0.063, 0.152, 0.321, 0.49, 0.673, 0.897]}, "notes_on_the_results": {"remarks": ["HSE06's highest filled and lowest empty levels at Γ, which may be a defect's, lie 5.53, 5.56, 5.67, 5.80 eV apart in the cells. It puts the six levels on each side of the gap 1.13 eV further apart, on average, than r²SCAN does.", "Tauc's line is fitted to the cells' mean r²SCAN spectrum of independent electrons, raised by that much, where α is 30,000 to 200,000 cm⁻¹. α first reaches 10,000 cm⁻¹ at 6.55 eV and 100,000 cm⁻¹ at 8.05 eV.", "The cells' own indices are 1.630, 1.600, 1.591, 1.607, and those cells' mean density is 2.850 g/cm³."]}, "run_times": ["melt and quench on the learned potential PET-MAD-S 1.6 (with VASP's single points, to correct its pressure), 6 runs (102 atoms): 2,758 to 7,194 s each on 4 vCPUs (AMD EPYC, Intel Xeon).", "r²SCAN+rVV10 relaxation in VASP, 6 runs (102 atoms): 183 to 449 s each on 16 vCPUs (AMD EPYC, Intel Xeon).", "r²SCAN response to a field in VASP, 4 runs (102 atoms): 922 to 1,826 s each on 16 vCPUs (AMD EPYC).", "r²SCAN+rVV10 force constants in VASP, 4 runs (102 atoms): 426 to 486 s each on 16 vCPUs (AMD EPYC, Intel Xeon).", "r²SCAN+rVV10 elastic constants in VASP, 6 runs (102 atoms): 752 to 1,011 s each on 16 vCPUs (AMD EPYC).", "HSE06 levels in VASP, 4 runs (102 atoms): 116 to 125 s each on 16 vCPUs (AMD EPYC).", "r²SCAN optical spectrum in VASP, 4 runs (102 atoms): 314 to 510 s each on 16 vCPUs (AMD EPYC, Intel Xeon)."]}